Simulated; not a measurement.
{"material": "A free film of tetragonal (P4₂/nmc) ZrO2 with (101) faces, 2 layers of cations thick, at its crystal's own lattice, with 4 × (O replaced by 2 F) on each face of the cell", "series": ["A free film of tetragonal (P4₂/nmc) ZrO2 with (101) faces, 2 layers of cations thick, at its crystal's own lattice, with both faces ended alike. What changes is the ending.", "A free film of tetragonal (P4₂/nmc) ZrO2 with (101) faces, at its crystal's own lattice, with 4 × (O replaced by 2 F) on each face of the cell. What changes is the thickness.", "A free film of a compound in the phase tetragonal (P4₂/nmc) with (101) faces, 2 layers of cations thick, at its crystal's own lattice, with 4 × (O replaced by 2 F) on each face of the cell. What changes is the compound.", "A free film of ZrO2 with faces that come from the fluorite cube's {111}, 2 layers of cations thick, at its crystal's own lattice, with 4 × (O replaced by 2 F) on each face of the cell. What changes is the phase and its face."], "method": "Plane-wave PAW DFT in VASP 6.6.1, with static nuclei and a 600 eV cutoff, on a neutral periodic film of Zr8F16O8 with 14 Å of vacuum and a dipole correction. It was cut from the crystal's r²SCAN+rVV10 structure (indexed on a cell of 3.595, 3.595 and 5.204 Å at 90.0°, 90.0° and 90.0°), with a face of 7.189 × 7.275 Å at 60.4°. Energies are on a 1×2 k-mesh that is shifted off Γ. Levels are on a 2×2 one with Γ, which can miss a band's edge, and so are HSE06's energies, as differences from r²SCAN+rVV10's. One-shot HSE06 is HSE06's energy and levels on r²SCAN+rVV10's orbitals, without self-consistency. There is no vibrational energy, substrate or electrode. The learned potential PET-MAD, with an electrostatic term of ours, relaxed 725 arrangements of a face on 1 cut of the crystal, with the inside held, and then 71 whole films. It also relaxed 35 starts made from the forms that like films take at another thickness or strain, in a smaller cell or in a like compound. This film comes from such a start. With steps from PET-MAD, r²SCAN+rVV10 relaxed 6 structures, and this is the lowest. The others ended +0.22, +0.29, +0.38, +2.47 and +2.47 eV from it. No larger cell was searched, and no other phase unless this film or a like one fell into it. Every atom was free, with no symmetry. The other functionals' values are single points on that structure and on its crystal's. By our own marks, a film keeps its phase if at most a twentieth of its middle layers' bonds break, as few are new, and as vectors they lie within 0.3 Å of the crystal's on average, and keep 40% of the differences between their lengths. A bond that moves by over 1.2 Å counts as broken.", "known_errors": ["We have no measured energy for this sort of ending.", "The crystals' ionisation energies in HSE06, one-shot or self-consistent, against 9 from photoemission on oxides and GaN: 7% off on average (our mark is 10%), and 3 are too large in size; the changes between them are 71% off (mark 50%), and 24 of 27 go the right way. This missed our marks.", "A search with twice the effort, from another seed, found a lower form, by over 0.02 J/m², in 3 of 34 films with an ending or moved ions that keep their phase. The largest gain was 0.09 J/m², or 8% of their mean surface energy.", "The records give the forms so found, but a film with no such start may have missed as much.", "In PBEsol, Quantum ESPRESSO's energies for each area differ from VASP's by 1.1% on average, in 82 of our bare films.", "On average over the 319 of our bare ZrO2 films that had both, one-shot HSE06 differs from self-consistent HSE06 by 0.2% in the energy for each area, +0.05 eV (+0.6%) in the ionisation energy and +0.12 eV (+2.4%) in the gap."], "doubts": ["Some of these results are doubtful; see the notes after them."], "thickness_at_the_crystal's_density_nm": 0.59, "r²SCAN+rVV10_phase": "Of the 32 bonds that its middle has as cut, it has broken 20, and it has made 2 new. As vectors they lie 1.64 Å from the crystal's, and have 59% of the differences between their lengths. The coordination there is 6.2. So it has left its phase, as it was cut.", "energies": {"about": "The film's energy over that of its crystal and the gases, for the area of its two faces, so it's their mean. The cell takes up 16 HF and gives off 8 H2O, as free molecules at 0 K.", "excess_energy_J_per_m2": {"r²SCAN+rVV10": -1.273, "r²SCAN": -1.43, "PBEsol": -1.166, "LDA": -1.298, "one-shot HSE06": -1.302, "HSE06": -1.308}, "the_compound's_usual_phase": "monoclinic (P2₁/c)", "the_film's_energy_over_that_phase's_crystal_and_the_gases_meV_per_cation": {"r²SCAN+rVV10": -842.4, "r²SCAN": -935.1, "PBEsol": -748.9, "LDA": -865.9, "one-shot HSE06": -827.5, "HSE06": -832.9}, "its_own_crystal's_part_of_that_meV_per_cation": {"r²SCAN+rVV10": 60.9, "r²SCAN": 79.8, "PBEsol": 78.7, "LDA": 54.7, "one-shot HSE06": 96.6, "HSE06": 95.3}, "coverage": "8.80 × (O replaced by 2 F) per nm²", "energy_of_the_change_from_the_bare_film_eV": {"for": "each (O replaced by 2 F)", "r²SCAN+rVV10": -1.892, "r²SCAN": -1.853, "PBEsol": -1.636, "LDA": -1.888, "one-shot HSE06": -1.71, "HSE06": -1.713, "methods_agree_on_the_sign": "yes"}}, "r²SCAN+rVV10_stress": {"about": "The film's stress beyond its crystal's, as the mean of its two faces. It's positive where a face would shrink, and x is along the cell's first axis.", "excess_stress_N_per_m": {"xx": 0.58, "yy": -2.35, "xy": 1.07}}, "levels_eV": {"the_top's_vacuum_over_the_bottom's": {"r²SCAN+rVV10": 0.0, "r²SCAN": 0.0, "PBEsol": 0.0, "LDA": 0.0, "HSE06": 0.0}, "about_the_edges": "Against the vacuum beside each face. The film's own edges are its last filled and first empty levels, wherever in the film they lie.", "the_film's_own_edges": {"r²SCAN+rVV10": {"top": {"ionisation_energy": 9.64, "electron_affinity": 4.36}, "bottom": {"ionisation_energy": 9.64, "electron_affinity": 4.36}, "gap": 5.28}, "one-shot HSE06": {"top": {"ionisation_energy": 10.46, "electron_affinity": 3.85}, "bottom": {"ionisation_energy": 10.46, "electron_affinity": 3.85}, "gap": 6.61}, "HSE06": {"top": {"ionisation_energy": 10.56, "electron_affinity": 4.05}, "bottom": {"ionisation_energy": 10.56, "electron_affinity": 4.05}, "gap": 6.51}}}, "r²SCAN+rVV10_structure": {"about": "Coordinations are Hoppe's effective ones, with their weighted bond lengths. An anion's charge is Bader's, with its hydrogens'. A face's anions are those down to 1.2 Å under its outer layer of cations.", "space_group_within_0.05_A": "P-1", "its_cut_leaves_two_like_faces": true, "the_crystal": {"coordination": 6.7, "bond_A": 2.156, "bader_charge_e": 2.69, "anions": ["8 O on 4 cations at 2.23 Å, -1.34 e"]}, "layers_of_cations_from_the_top": {"coordination": [6.2, 6.2], "bond_A": [2.08, 2.08], "bader_charge_e": [2.77, 2.77]}, "spacings_between_them_A": [3.801], "their_changes_from_the_crystal's_percent": [28.5], "each_face's_anions_and_any_foreign_ones_inside": {"top": ["2 F on 1 cation at 1.89 Å, -0.66 e", "2 F on 2 cations at 2.16 Å, -0.76 e", "2 F on 3 cations at 2.28 Å, -0.78 e", "3 O on 3 cations at 2.08 Å, -1.28 e"], "bottom": ["2 F on 1 cation at 1.89 Å, -0.66 e", "2 F on 2 cations at 2.16 Å, -0.76 e", "2 F on 3 cations at 2.28 Å, -0.78 e", "3 O on 3 cations at 2.08 Å, -1.29 e"], "inside": ["4 F on 2 cations at 2.13 Å, -0.77 e"]}, "cell_A": [[7.189, 0.0, 0.0], [3.595, 6.325, 0.0], [0.0, 0.0, 23.0]], "fractional_positions": {"F": "0.5273 0.3588 0.6951; 0.0122 0.8412 0.6737; 0.3795 0.0976 0.6437; 0.3966 0.6741 0.6086; 0.7825 0.3492 0.6033; 0.1221 0.0281 0.5799; 0.5173 0.3877 0.5205; 0.0166 0.8454 0.5009; 0.4195 0.7809 0.4992; 0.9187 0.2387 0.4796; 0.3139 0.5985 0.4202; 0.6534 0.2774 0.3967; 0.0392 0.9524 0.3914; 0.0566 0.5288 0.3564; 0.4239 0.7850 0.3263; 0.9088 0.2676 0.3049", "Zr": "0.4980 0.3267 0.6151; 0.0078 0.8025 0.5923; 0.4960 0.8893 0.5749; 0.0174 0.3537 0.5483; 0.4186 0.2728 0.4517; 0.9401 0.7372 0.4252; 0.4283 0.8239 0.4078; 0.9380 0.2998 0.3849", "O": "0.1753 0.4800 0.5981; 0.6981 0.0273 0.5902; 0.8020 0.6687 0.5600; 0.3462 0.1534 0.5269; 0.0899 0.4730 0.4731; 0.6340 0.9579 0.4400; 0.7380 0.5992 0.4098; 0.2608 0.1463 0.4019"}}, "notes_on_the_results": {"doubts": ["This film has left the phase that it was cut from, so its values are those of the lowest form that was found, and its energy for each area isn't that phase's surface energy. "]}, "run_times": ["a crystal's r²SCAN+rVV10 relaxation in VASP, with steps from PET-MAD, 10 runs (12 to 24 atoms): 274 to 1,537 s each on 16 vCPUs (AMD EPYC, Intel Xeon).", "a search of the faces with the learned potential PET-MAD, 5 runs (24 to 32 atoms): 105 to 394 s each on 16 vCPUs (AMD EPYC, Intel Xeon).", "a film's r²SCAN+rVV10 relaxation in VASP, with steps from PET-MAD (24 atoms): 398 s on 8 vCPUs (AMD EPYC).", "a film's r²SCAN+rVV10 relaxation in VASP, with steps from PET-MAD, 6 runs (32 atoms): 498 to 1,343 s each on 16 vCPUs (AMD EPYC, Intel Xeon).", "relaxations with the learned potential PET-MAD, 9 runs (24 to 32 atoms): 27 to 126 s each on 8 vCPUs (AMD EPYC, Intel Xeon).", "a film's single points in VASP, in r²SCAN+rVV10, r²SCAN, PBEsol and the LDA, with Bader's charges by critic2 (32 atoms): 565 s on 16 vCPUs (AMD EPYC).", "a film's one-shot HSE06 single point in VASP, after one in r²SCAN+rVV10, 2 runs (24 to 32 atoms): 393 to 552 s each on 16 vCPUs (AMD EPYC).", "a film's HSE06 single point in VASP, after one in r²SCAN+rVV10 (32 atoms): 3,180 s on 32 vCPUs (AMD EPYC).", "a crystal's single points in VASP, in r²SCAN+rVV10, r²SCAN, PBEsol and the LDA, with Bader's charges by critic2 (12 atoms): 263 s on 8 vCPUs (AMD EPYC).", "a crystal's one-shot HSE06 single point in VASP, after one in r²SCAN+rVV10, 3 runs (12 atoms): 183 to 312 s each on 8 vCPUs (AMD EPYC).", "a crystal's HSE06 single point in VASP, after one in r²SCAN+rVV10, 3 runs (12 atoms): 952 to 1,488 s each on 32 vCPUs (AMD EPYC).", "a crystal's single points in VASP, in r²SCAN+rVV10, r²SCAN, PBEsol and the LDA, with Bader's charges by critic2, 2 runs (12 atoms): 155 to 179 s each on 16 vCPUs (AMD EPYC).", "a film's single points in VASP, in r²SCAN+rVV10, r²SCAN, PBEsol and the LDA, with Bader's charges by critic2 (24 atoms): 411 s on 8 vCPUs (Intel Xeon).", "a film's HSE06 single point in VASP, after one in r²SCAN+rVV10 (24 atoms): 1,513 s on 16 vCPUs (AMD EPYC).", "a crystal's r²SCAN+rVV10 relaxation in VASP, with steps from PET-MAD, 2 runs (12 atoms): 330 to 446 s each on 8 vCPUs (Intel Xeon).", "a molecule's r²SCAN+rVV10 relaxation in VASP, and its single points in the other functionals, 2 runs (2 to 3 atoms): 457 to 496 s each on 16 vCPUs (AMD EPYC)."]}